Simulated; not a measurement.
{"formula": "Ca2MnN3", "space_group": "C2/c", "property": "lattice thermal conductivity", "of": {"temperature_K": 300}, "method": {"name": "the phonons' Boltzmann equation with three-phonon, four-phonon and isotope scattering but none by spins, and wave-like tunnelling between branches, on forces from r²SCAN", "program": "The DFT code, phono3py 4.13 and FourPhonon 1.3, with our own scripts for the force constants", "known_error": "In our test of r²SCAN near 300 K on 44 crystals that are bonded in three dimensions, it lay typically 13% above single crystals' measured values and 50% above polycrystals', and one in ten was off by a factor of 2. None of those was a metal or a magnet, or held hydrogen."}, "notes": ["The crystal is taken as perfectly ordered, and any mixing of its elements on one kind of site, as in a solid solution, would usually lower the conductivity, and greatly if their masses differ widely.", "The conductivity is a mean over directions, for the perfect lattice as it is at 0 K, whether or not that survives to this temperature.", "The force constants were fitted to the forces in 36 randomly displaced supercells, with Born charges found by perturbation theory with PBEsol+U, on the crystal as relaxed in that, with a U of 3.9 eV on Mn.", "The forces are those of the antiferromagnetic state that was calculated, at 0 K. Heat that the spins carry is left out, and so is their scattering of phonons. That scattering would lower the lattice's part, above all where the spins are disordered. In our test at 300 K, MnF₂, MnO and MnTe, and NiO and Fe₂O₃ with a U, came out at 0.7 to 1.4 times their measured conductivities, but Cr₂O₃ at 3.4 times.", "The strongest bonds set the cubic forces' share, which says little of a loosely held atom.", "The carriers' medians are weighted by the heat that each mode carries, and that of the free path needn't be the product of the other two. These medians follow whichever modes still carry the heat, so more scattering can raise them.", "Branches are counted from the lowest at each wavevector.", "The phonons' mesh has 270 wavevectors, and a listed mode's share of the heat is that of all its equivalent wavevectors together. The modes nearest Γ also stand for the longer waves that the mesh misses, so their shares, and those of the lowest frequencies, depend on the mesh. The four-phonon rates are sampled at random, so the lifetime and share of a mode that is scattered mostly that way can be far off.", "Tunnelling between branches is in the conductivity, and is left out of the shares of the heat and of the medians.", "An element's sites are numbered in the order in which the structure lists them.", "The heat capacity and the diffusivity too are the vibrations' alone.", "Wavevectors q are in the reciprocal axes of the conventional cell.", "The remaining notes are on the crystal's structure and ground state.", "r²SCAN can choose the wrong magnetic order, or give one to a crystal that really has none."], "caution": "The crystal's structure or ground state is in some doubt; see the notes after the results.", "structure": {"cell": {"a": 5.395, "b": 10.339, "c": 11.547, "beta": 91.78}, "sites": [["Ca", "8f", 0.2395, 0.2012, 0.3535], ["Ca", "8f", 0.2414, 0.1107, 0.9236], ["Mn", "8f", 0.2416, 0.4984, 0.8379], ["N", "4e", 0, 0.4282, 0.25], ["N", "4e", 0, 0.9819, 0.25], ["N", "8f", 0.2085, 0.3345, 0.8664], ["N", "8f", 0.2355, 0.0935, 0.5393]], "relaxed_in": "r²SCAN", "starting_structure": "a guess, made by putting other elements into another crystal's structure, and relaxing or resizing it with learned potentials"}, "values": {"conductivity_W_per_m_K": 2.3, "conductivity_by_axis_W_per_m_K": {"a": 2.1, "b": 2.4, "c": 2.4}, "principal_conductivities_W_per_m_K": [1.9, 2.4, 2.5], "isotopically_pure_conductivity_W_per_m_K": 2.3, "conductivity_in_100_nm_grains_W_per_m_K": 2.0, "conductivity_by_axis_within_one_100_nm_grain_W_per_m_K": {"a": 1.9, "b": 2.0, "c": 2.1}, "frequency_below_which_heat_is_carried_in_100_nm_grains_cm-1": {"50%": 97, "90%": 346}, "percent_of_heat_by_the_lowest_three_branches_in_100_nm_grains": 44, "lattice_thermal_diffusivity_mm2_per_s": 0.95, "isochoric_heat_capacity_MJ_per_m3_K": 2.4, "heat_carriers": {"median_free_path_nm": 6.0, "median_speed_km_per_s": 3.0, "median_lifetime_ps": 1.9, "percent_of_heat_capacity_that_carries_half_the_heat": 1.2}, "frequency_below_which_heat_is_carried_cm-1": {"50%": 85, "90%": 310}, "percent_of_heat_by_frequency_cm-1": {"0 to 50": 27, "50 to 100": 31, "100 to 150": 15, "150 to 200": 6, "200 to 250": 5, "250 to 300": 4, "300 to 350": 3, "350 to 400": 2, "400 to 450": 2, "over 450": 4}, "percent_of_heat_by_branch": {"1": 12, "2": 25, "3": 14, "4": 6, "5": 5, "6": 4, "7 to 72": 34}, "modes_that_carry_the_most_heat": [{"branch": 3, "at": "q = (0, 1/5, 0)", "equivalent_wavevectors": 2, "frequency_cm-1": 47, "speed_km_per_s": 7.0, "lifetime_ps": 10, "percent_of_heat": 4.2}, {"branch": 2, "at": "q = (0, 1/5, 0)", "equivalent_wavevectors": 2, "frequency_cm-1": 26, "speed_km_per_s": 4.0, "lifetime_ps": 29, "percent_of_heat": 3.8}, {"branch": 2, "at": "q = (0, 1/5, 1/3)", "equivalent_wavevectors": 4, "frequency_cm-1": 53, "speed_km_per_s": 4.5, "lifetime_ps": 8.8, "percent_of_heat": 3.8}, {"branch": 2, "at": "q = (0, 0, 1/3)", "equivalent_wavevectors": 2, "frequency_cm-1": 38, "speed_km_per_s": 4.0, "lifetime_ps": 16, "percent_of_heat": 3.5}, {"branch": 3, "at": "q = (1/9, 0, 0)", "equivalent_wavevectors": 2, "frequency_cm-1": 46, "speed_km_per_s": 6.5, "lifetime_ps": 7.3, "percent_of_heat": 2.8}, {"branch": 2, "at": "q = (1/9, 1/5, 1/3)", "equivalent_wavevectors": 4, "frequency_cm-1": 58, "speed_km_per_s": 4.6, "lifetime_ps": 6.3, "percent_of_heat": 2.3}, {"branch": 2, "at": "q = (1/9, 1/5, 0)", "equivalent_wavevectors": 4, "frequency_cm-1": 42, "speed_km_per_s": 4.2, "lifetime_ps": 6.7, "percent_of_heat": 1.8}, {"branch": 3, "at": "q = (1/9, 1/5, 0)", "equivalent_wavevectors": 4, "frequency_cm-1": 56, "speed_km_per_s": 5.6, "lifetime_ps": 3.1, "percent_of_heat": 1.5}], "heat_capacity_weighted_anharmonic_linewidth_percent_of_frequency": 3.1, "cubic_forces_at_classical_thermal_displacements_percent_of_harmonic": 15, "four_phonon_percent_of_heat_carrying_phonons_scattering": 17, "tunnelling_percent_of_conductivity": 26}, "ground_state": {"method": "r²SCAN", "program": "dft", "energy_above_hull_meV_per_atom": 0, "magnetic_order": "antiferromagnetic"}, "notes_on_the_results": {"notes": ["The direction of the lowest principal value lies 29° from the normal to b and c.", "The conductivity would be 16% higher without four-phonon scattering, and 1% lower in the relaxation-time approximation.", "Our own correction for the longest sound waves, which phono3py's mesh samples poorly, gives 10% of the conductivity.", "The grains' walls are taken to scatter every phonon. The conductivity in grains includes 0.60 W/(m K) of tunnelling, which was calculated again with the walls' scattering added to the modes' widths. The values by axis within one grain include tunnelling.", "Tunnelling isn't calculated again for the mean values without four-phonon scattering and with one isotope of each element, but is held at 0.60 W/(m K).", "By the fitted force constants, the lowest optical mode at Γ is 79 cm⁻¹, moving the atoms mostly along a, with 42% of its kinetic energy on Ca (33% on Ca2), 32% on Mn and 26% on N (13% on N2 and 11% on N1); and the lowest mode of the waves that double the cell, at q = (0, 0, 1/2), is 49 cm⁻¹, moving the atoms mostly along a, with 46% of its kinetic energy on Ca (26% on Ca2 and 20% on Ca1), 29% on Mn and 25% on N. A mode can be low because its atoms are heavy, so these shares needn't show which atom is held most loosely.", "A separate calculation of its harmonic spectrum, by frozen waves, found no imaginary mode at its own wavevectors.", "The remaining notes are on the crystal's structure and ground state.", "Without a U, the gap in r²SCAN of a compound with moments on an open d shell can be several times too narrow."]}, "run_times": {"this_property": ["Drawing of randomly displaced supercells: 3 s on 4 vCPUs (AMD EPYC).", "r²SCAN single point, 40 runs (spin-polarised): from 95 s (192 atoms, 4 k-points) to 12 min (240 atoms, 2×2×2 k-mesh) on 16 vCPUs, summing to 2.5 h.", "PBEsol+U single point, 4 runs (48 atoms, spin-polarised): from 14 s (16 k-points) to 52 s (64 k-points) on 16 vCPUs (Intel Xeon), summing to 1.9 min.", "PBEsol+U search for the lowest filling of the orbitals (48 atoms, 4 k-points, spin-polarised, light settings): 25 s on 4 vCPUs (Intel Xeon).", "PBEsol+U relaxation (48 atoms, 45 k-points, spin-polarised, 7 steps): 61 s on 16 vCPUs (Intel Xeon).", "PBEsol+U single point with band energies, 3 runs (48 atoms, 72 k-points, spin-polarised): from 29 s (bands at 5 k-points) to 1.7 min (bands at 85 k-points) on 16 vCPUs (Intel Xeon), summing to 3.0 min.", "PBEsol+U DFPT permittivity and Born charges with their ground state (48 atoms, 72 k-points, further k-points of its own for the field's response, spin-polarised): 10 min on 16 vCPUs (Intel Xeon).", "phono3py and FourPhonon, phonon Boltzmann transport with three-phonon scattering and randomly sampled four-phonon processes, after a fit of force constants to given forces (24 atoms, 270 three-phonon q-points): 11 min on 16 vCPUs (AMD EPYC).", "Together these used 47 vCPU-hours."]}}